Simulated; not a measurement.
{"formula": "MnPO4", "space_group": "Pnma", "property": "band gap and magnetic moments under pressure", "method": {"name": "r²SCAN+U (U = 1.7 eV on Mn), from cells of slightly less and more volume with the shape and atoms relaxed, at 0 K", "program": "dft", "known_error": "In our tests of r²SCAN on nine mostly stiff crystals without moments, the gap's dE/d ln V was on average 1.0 eV from the measured one and its dE/dP 7 meV per GPa, though a soft crystal's error per GPa can be many times that, and those tests say nothing of a magnet's slopes."}, "notes": ["The remaining notes are on the crystal's structure and ground state.", "A crystal with this formula and space group has been made, but this one began from another, predicted structure, and needn't have the same arrangement of atoms.", "In our tests on oxides, the gap in r²SCAN with a U missed measured ones by 0.5 eV on average, and was about as often too wide as too narrow.", "r²SCAN+U can choose the wrong magnetic order, or give one to a crystal that really has none."], "caution": "Some of these results are doubtful; see the notes after them.", "values": {"gap_slope_with_pressure_meV_per_GPa": 18.7, "gap_slope_with_log_volume_eV": -1.97, "least_direct_gap_slope_with_log_volume_eV": -1.97, "log_moment_slope_with_log_volume": 0.13, "hydrostatic_bulk_modulus_GPa": 105}, "structure": {"cell": {"a": 8.521, "b": 6.548, "c": 4.743}, "sites": [["Mn", "4a", 0, 0, 0], ["P", "4c", 0.1788, 0.25, 0.4611], ["O", "4c", 0.1244, 0.25, 0.767], ["O", "4c", 0.3635, 0.25, 0.4306], ["O", "8d", 0.1244, 0.0552, 0.3129]], "relaxed_in": "r²SCAN+U (U = 1.7 eV on Mn)", "starting_structure": "a calculated one from the Materials Project"}, "ground_state": {"method": "r²SCAN+U", "program": "dft", "energy_above_hull_meV_per_atom": 5, "band_gap_eV": 1.03, "magnetic_order": "ferromagnetic"}, "notes_on_the_results": {"notes": ["With 2% less and more volume (steps of 0.02 in ln V), and the shape and atoms relaxed, in the same magnetic order, the pressure changes by +2.19 and −2.03 GPa, which is a bulk modulus of 105 GPa. Each 1% of volume changes a by 0.14%, b by 0.43% and c by 0.43%.", "The r²SCAN+U gap changes by +38 meV when squeezed and by −41 meV when stretched, so dE/d ln V is −1.97 eV and dE/dP is 18.7 meV per GPa.", "The gap stays direct, so the least direct gap has nearly the same slope.", "The integral of the spin density's size, which is 0.70 μB per atom, changes by −0.24% when squeezed and by +0.27% when stretched, so d ln m/d ln V is 0.13. The net moment doesn't change.", "In this method a strain lowers the structure's energy, so it is mechanically unstable, and these results are for it with its symmetry kept.", "The remaining notes are on the crystal's structure and ground state.", "The crystal lies 5 meV per atom above another structure of this formula, one built by analogy with a form of MnAsO₄, in space group P2_1/c."]}, "run_times": {"this_property": ["r²SCAN+U relaxation in a fixed cell, 6 runs (24 atoms, 144 k-points, spin-polarised): from 28 s (5 steps) to 69 s (3 steps) on 16 vCPUs, summing to 4.3 min.", "r²SCAN+U single point with band energies, 3 runs (24 atoms, 144 k-points, bands at 46 k-points, spin-polarised): 20 to 59 s each on 16 vCPUs, summing to 1.8 min.", "Together these used 97 vCPU-minutes."]}}